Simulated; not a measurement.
{"formula": "RbPaSe2", "space_group": "R-3m", "property": "altermagnetism and spin splitting", "method": {"name": "r²SCAN+rVV10", "program": "dft", "known_error": "Its classing of a given order agreed with a second analysis for all 137 antiferromagnets in our tests, so it is as sure as the calculated order and structure."}, "notes": ["The values leave out spin–orbit coupling.", "The remaining notes are on the crystal's structure and ground state.", "Few compounds of Pa have been made, so a missing competing phase is likelier than usual.", "A partly filled 5f shell has several states in r²SCAN, and a calculation can end in one that is up to 0.1 eV per atom above the lowest, with another gap and another ranking of the magnetic orders.", "The moments on protactinium are the spins alone, without the orbital moment, which opposes the spin and is usually as large or larger. The real moments on protactinium, and their order, may be quite different, or they may vanish.", "r²SCAN puts the filled 5f levels of protactinium too high and the empty ones too low, which can close a gap.", "r²SCAN+rVV10 can give a metal moments that are too large, or that the real one lacks, and can choose the wrong order."], "caution": "The crystal's structure or ground state is in some doubt; see the notes after the results.", "values": {"is_altermagnet": false, "largest_spin_moment_within_a_sphere_μB": 1.36}, "structure": {"cell": {"a": 4.16, "c": 24.381}, "sites": [["Rb", "3a", 0, 0, 0], ["Pa", "3b", 0, 0, 0.5], ["Se", "6c", 0, 0, 0.2356]], "relaxed_in": "r²SCAN+rVV10", "starting_structure": "a calculated one from the Open Quantum Materials Database"}, "ground_state": {"method": "r²SCAN+rVV10", "program": "dft", "energy_above_hull_meV_per_atom": 33, "magnetic_order": "antiferromagnetic"}, "notes_on_the_results": {"notes": ["In the calculated order, spins are parallel out to 8.32 Å, and opposed in all of the Pa–Pa pairs at 8.47 Å and in all at 9.44 Å. The real crystal's pattern can be another.", "It isn't an altermagnet, since a translation takes one spin's atoms to the other's, which makes the two spins' bands the same at every k-point. None of the orders that were searched is one.", "The remaining notes are on the crystal's structure and ground state.", "A distortion to a lower symmetry strains the crystal by up to 1.7%, which is averaged out in the structure that is given.", "Spin–orbit coupling takes the ground state's density of states at the Fermi level from 0.43 to 0.55 per eV per atom."]}}